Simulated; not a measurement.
{"formula": "Sc2MgGaC", "space_group": "P4/mmm", "property": "plasma frequency and Fermi velocity", "method": {"name": "r²SCAN", "program": "The DFT code and BoltzTraP2 26.3.1", "known_error": "In our tests on 28 metals, its plasma frequencies missed the measured ones by 13% in the median and were mostly too high, most of all in the magnets Fe and FeSn, at 1.7 and 2.6 times the measured."}, "notes": ["BoltzTraP2 interpolated the bands from 231 irreducible k-points. The sums over the Fermi surface are at 300 K, without spin–orbit coupling. The plasma frequency is Drude's, unscreened. All electrons are taken to have one mean free path λ, which isn't calculated. Correlations that make electrons heavier are left out."], "values": {"plasma_frequency_eV": 4.03, "rms_fermi_velocity_1e5_m_per_s": 4.49, "resistivity_times_mean_free_path_1e-16_ohm_m2": 14.5, "lowest_plasma_frequency_eV": 4.0, "highest_plasma_frequency_eV": 4.05, "resistivity_times_mean_free_path_along_best_axis_1e-16_ohm_m2": 14.3, "resistivity_times_mean_free_path_along_worst_axis_1e-16_ohm_m2": 14.6}, "structure": {"cell": {"a": 4.48, "c": 4.319}, "sites": [["Sc", "2e", 0, 0.5, 0.5], ["Mg", "1a", 0, 0, 0], ["Ga", "1c", 0.5, 0.5, 0], ["C", "1b", 0, 0, 0.5]], "relaxed_in": "r²SCAN", "starting_structure": "a calculated one from the Alexandria database"}, "ground_state": {"method": "r²SCAN", "program": "dft", "energy_above_hull_meV_per_atom": 68, "magnetic_order": "none"}, "notes_on_the_results": {"notes": ["The plasma frequency is 4.05 eV in the ab plane and 4.00 along c, with a root mean square of 4.03. On their own k-mesh, these sums have 0.53 states per eV and atom at the Fermi level.", "The resistivity times λ is 14.6 × 10⁻¹⁶ Ω m² in the ab plane and 14.3 along c, with a harmonic mean of 14.5."]}, "run_times": {"this_property": ["r²SCAN single point with band energies, 3 runs (5 atoms, 490 k-points): from 7 s (bands at 100 k-points) to 12 s (bands at 320 k-points) on 4 vCPUs (AMD EPYC), summing to 27 s.", "BoltzTraP2, band interpolation and Boltzmann transport, 2 runs (5 atoms, 4 bands): 5 s (100 irreducible k-points) and 6 s (231 irreducible k-points) on 4 vCPUs (AMD EPYC).", "Together these used 2.5 vCPU-minutes."]}}